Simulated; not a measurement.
{"formula": "BaMg2As2", "space_group": "P-3m1", "property": "point defect", "of": {"defect": "K on Ba's site"}, "method": {"name": "r²SCAN+rVV10 supercell at one k-point, searched from several starting structures in PBEsol, corrected for its size, and set against HSE06's band edges", "program": "VASP 6.6.1, with our DFT code for the band edges and the permittivity, and pydefect 0.10.1 for the correction", "known_error": "Twenty-four acceptors' levels were 0.26 eV from measured ones on average, and mostly too deep; formation energies were 0.5 eV off for Schottky and Frenkel pairs, nearly all in halides, and a like calculation of neutral oxygen vacancies was 0.8 eV off."}, "notes": ["Charges from +3 to −1 were calculated, in a supercell of 50 atoms whose images lie 10.9 Å apart. There, at one mean-value k-point, away from Γ, VASP relaxed 14 defect structures with PBEsol, and then, with r²SCAN+rVV10, the best at each charge that the defect held. A relaxation stops, often at its first step in the second functional, once it is predicted to gain under 4 meV more in the first or 8 meV in the second, and that gain is counted. One that runs out of steps may have up to 50 meV left. The size correction (after Kumagai and Oba) uses a static permittivity of 13.5 to 15.6 by axis.", "Only the nearest neighbours are listed, so longer bonds may be left out.", "The remaining notes are on the crystal's structure and ground state.", "The gap in r²SCAN+rVV10 is typically 20 to 30% too narrow, by our tests."], "caution": "Some of these results are doubtful; see the notes after them.", "structure": {"cell": {"a": 4.47, "c": 7.724}, "sites": [["Ba", "1a", 0, 0, 0], ["Mg", "2d", "1/3", "2/3", 0.3772], ["As", "2d", "1/3", "2/3", 0.7265]], "relaxed_in": "r²SCAN+rVV10", "starting_structure": "a calculated one from the Materials Project"}, "values": {"host_band_gap_eV": 1.67, "stable_charges": [0, -1], "transition_levels": [{"charges": "0/-1", "above_valence_band_eV": 0.04, "below_conduction_band_eV": 1.63, "kind": "shallow acceptor"}], "formation_energy_with_fermi_level_at_valence_band_top_eV": {"0": 0.65, "-1": 0.69}, "formation_energy_with_fermi_level_in_mid_gap_eV": -0.15, "growth_for_these_energies": {"favours_the_defect": "most", "chemical_potentials_from_elements_at_0_K_eV": {"K": -1.21, "Ba": -3.07}, "in_equilibrium_with": ["solid K₃As₇ from the Materials Project", "solid KMgAs from the Materials Project", "solid K₂Mg₅As₄ (structure by analogy)"]}}, "ground_state": {"method": "r²SCAN+rVV10", "program": "our DFT code", "energy_above_hull_meV_per_atom": 0, "magnetic_order": "none"}, "notes_on_the_results": {"notes": ["Aligned by the mean electrostatic potential, HSE06's valence-band top lies 0.21 eV below r²SCAN+rVV10's, and its conduction-band bottom 0.11 eV above r²SCAN+rVV10's, whose gap is 1.35 eV with the supercell's settings. Unless it is said below, a deep level stays put while those edges move, so its depth changes by that edge's shift.", "The level (0/−1) is shallow: no deeper state of its hole was found by a search that began in PBEsol, and a hydrogen-like model with a calculated band mass of 0.55 free-electron masses binds it by roughly 0.038 eV.", "At a charge of −1, it has 6 As at 3.36 to 3.39 Å and 6 Mg at 3.87 Å, where Ba had 6 As at 3.34 Å and 6 Mg at 3.89 Å.", "With the Fermi level at the valence-band top, the formation energy is 2.24 eV at a charge of +2 and 1.75 eV at +1. By these runs those charges are never stable, and in a larger cell the defect may not keep them.", "With the Fermi level less than 0.98 eV below the conduction-band bottom its energy is below zero, so it would form until it had pushed the Fermi level back."]}, "run_times": {"this_property": ["Our DFT code, r²SCAN single point, 2 runs (5 atoms): 5 s (75 k-points) and 10 s (375 k-points) on 4 vCPUs (AMD EPYC).", "Our DFT code, r²SCAN single point with band energies, 4 runs (5 atoms): from 6 s (75 k-points, bands at 12 k-points) to 11 s (75 k-points, bands at 68 k-points) on 4 vCPUs (AMD EPYC), summing to 33 s.", "Our DFT code, HSE06 single point with band energies (5 atoms, 144 k-points, bands at 1 k-point): 24 s on 16 vCPUs (AMD EPYC).", "Our DFT code, r²SCAN DFPT Γ-point phonons, permittivity and Born charges with their ground state (5 atoms, 144 k-points, 320-point k-mesh for the density and further k-points of its own for the field's response): 25 s on 16 vCPUs (AMD EPYC).", "pydefect, finite-size charge corrections, 16 runs: 2 to 3 s each on 4 vCPUs, summing to 41 s.", "Its runs, timed or not, include those on the perfect crystal, and any on an element, but not those behind its hull of competing phases."]}}